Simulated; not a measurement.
{"formula": "ZnInAlO4", "space_group": "Cmcm", "property": "large polarons", "method": {"name": "r²SCAN, by Fröhlich's model and Feynman's solution of it, from the band masses, the Born charges and the vibrations at Γ", "program": "dft", "known_error": "In our tests on six simple semiconductors and halides, the electrons' coupling lay within 20% of the value that follows from measurements in five (listed by Devreese, arXiv:cond-mat/0004497) and was half of it in CuCl (whose measured phonon we took from memory), and holes, edges of d or f bands and compounds of Pb, Bi or Po weren't tested."}, "notes": ["Spin–orbit coupling is left out. Where an edge is made of the levels of In, other than s levels, it can change that carrier's mass severalfold, and the other values change with the mass.", "Masses are in electron masses, at the polar phonons' energy from each band edge, and α is the Fröhlich coupling. The model leaves out short-range forces, which can trap a carrier whatever its α.", "Here k is in the reciprocal vectors of the cell that is given.", "The remaining notes are on the crystal's structure and ground state.", "The gap of an oxide of Zn, Cd, In or tetravalent Sn in r²SCAN is often half the real one."], "structure": {"cell": {"a": 5.771, "b": 8.797, "c": 6.348}, "sites": [["Zn", "4c", 0, 0.3353, 0.25], ["In", "4a", 0, 0, 0], ["Al", "4c", 0, 0.6494, 0.25], ["O", "8f", 0, 0.2409, 0.5213], ["O", "8g", 0.2355, 0.5143, 0.25]], "relaxed_in": "r²SCAN", "starting_structure": "a calculated one from the Alexandria database"}, "values": {"electron_frohlich_coupling": 1.49, "electron_polaron_binding_meV": 93, "electron_polaron_mass_m_e": 0.38, "hole_frohlich_coupling": 3.9, "hole_polaron_binding_meV": 261, "hole_polaron_mass_m_e": 6.4, "mean_longitudinal_polar_phonon_meV": 61}, "ground_state": {"method": "r²SCAN", "program": "dft", "energy_above_hull_meV_per_atom": 92, "magnetic_order": "none"}, "notes_on_the_results": {"notes": ["ε∞ is 3.68 and ε₀ is 11.6, and 1/ε∞ − 1/ε₀, as a mean over directions, is 0.180. The longitudinal polar modes that screen most lie between 26 and 106 meV. One mean stands for them only roughly.", "Electrons, at Γ: the conductivity mass is 0.29, and α uses ⟨√m⟩² = 0.28. Summed over the polar modes, α is 1.49, and with a mean phonon of 61 meV the length √(ħ/2mω) is 14.8 Å. The polaron is bound by 92.9 meV, and its mass is 0.38.", "Holes, at the zone-boundary point k = (0, 1, 0): the conductivity mass is 1.9, and α uses ⟨√m⟩² = 2.2. Summed over the polar modes, α is 3.90, and with a mean phonon of 63 meV the length √(ħ/2mω) is 5.3 Å. The polaron is bound by 261 meV, and its mass is 6.4. With the band's anisotropy, the coupling adds to the polaron's mass, to first order, as α = 5.35 would in a round band. By direction and band, the masses run from about 0.82 to 5.7 or more, so one mass stands for them only roughly. So heavy a carrier, with so short a length, may really be a small polaron, which this model doesn't describe.", "Each band within 0.12 eV of an edge is calculated out to 0.4 Å⁻¹ from it, and interpolated smoothly between the calculated directions. The conductivity mass is from the carriers' mean squared speed in those bands, by Boltzmann's weights. Their kT is set to two fifths of the phonons' energy, so that a parabolic band's current would be carried at that energy.", "For the coupling and the range of masses, a band is taken as a parabola in each direction, which understates α and the polaron's mass where it flattens further out. Where it doesn't reach the phonons' energy, the parabola is fitted where it comes nearest to that, and is rough. In the coupling, a split-off band counts by its Boltzmann factor at 300 K, or is left out if it's over 0.04 eV away and flat in some direction. A polaron's mass is the conductivity mass times the factor that Feynman's whole solution gives for the ellipsoid that best fits its band."]}, "run_times": {"this_property": ["r²SCAN DFPT Γ-point phonons, permittivity and Born charges with their ground state (14 atoms, 90 k-points, further k-points of its own for the field's response): 3.3 min on 4 vCPUs (Intel Xeon Platinum 8375C).", "r²SCAN single point with band energies, 2 runs (14 atoms, 60 k-points, bands at 56 k-points): 11 to 12 s each on 4 vCPUs (AMD EPYC).", "Together these used 15 vCPU-minutes."]}}